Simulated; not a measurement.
{"formula": "Sr2IrAl", "space_group": "R3m", "property": "Mössbauer parameters", "of": {"nucleus": "193Ir"}, "method": {"name": "r²SCAN+rVV10", "program": "dft", "known_error": "These runs use's own PAW data, which differ from the ground state's."}, "notes": ["Spin–orbit coupling is left out, which can move the gradients at and beside Ir. In our tests it moved some heavy elements' by next to nothing, and Bi's in Bi₂Se₃ by over half."], "values": {"sites": {"Ir": {"isomer_shift_mm_per_s": 1.68, "quadrupole_splitting_mm_per_s": 1.36, "Vzz_1e21_V_per_m2": 8.83, "asymmetry": 0, "Vzz_axis": "along c"}}}, "structure": {"cell": {"a": 4.265, "c": 24.862}, "sites": [["Sr", "3a", 0, 0, 0], ["Sr", "3a", 0, 0, 0.1732], ["Ir", "3a", 0, 0, 0.4197], ["Al", "3a", 0, 0, 0.7533]], "relaxed_in": "r²SCAN+rVV10", "starting_structure": "a calculated one from the Alexandria database"}, "ground_state": {"method": "r²SCAN+rVV10", "program": "dft", "energy_above_hull_meV_per_atom": 58, "magnetic_order": "none"}, "notes_on_the_results": {"notes": ["The parameters are for atoms at rest. Velocities are for the γ ray of 73 keV. The splitting has the sign of eQVzz, for the ground level's tabulated quadrupole moment Q of +751 mb (Stone, IAEA, INDC(NDS)-0833, 2021).", "By Löwdin's projections in the DFT code, Ir's d orbitals hold 8.31 electrons, and dxy + dx²−y² − (dxz + dyz)/2 − dz² is −0.11, with z along the axis of Vzz. These counts move charge from anions to cations, so they compare only between sites with like neighbours, and to about 0.03 electron. A positive imbalance makes Vzz more positive, but uneven p orbitals, which aren't counted, often outweigh it.", "The isomer shift is against Ir metal, from the density at the nucleus by a straight line that is fitted to the measured shifts of 7 sites. So few sites make the known error itself unsure, and five of them are complex ions, which we calculated in salts of our own choice."]}, "run_times": {"this_property": ["r²SCAN+rVV10 single point with electric field gradients (4 atoms, 8,788 k-points): 3.0 min on 4 vCPUs (Intel Xeon).", "r²SCAN+rVV10 single point with electric field gradients on a coarser k-mesh as a check (4 atoms, 3,200 k-points): 76 s on 4 vCPUs (Intel Xeon).", "r²SCAN+rVV10 single point (4 atoms, 2,048 k-points): 40 s on 4 vCPUs (AMD EPYC).", "Together these used 20 vCPU-minutes."]}}